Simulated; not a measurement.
{"formula": "ThZrGe2O8", "space_group": "I-4m2", "property": "relaxed structure and formation energy", "method": {"name": "r²SCAN", "program": "our DFT code", "known_error": "On oxides and halides in our tests, it missed measured formation enthalpies by 0.07 eV per atom and volumes by 1% on average. Its competing phases and elements may have used any of our builds. Put on one zero, their energies agreed within 0.13 meV per atom in nine of ten, but about one magnetic run in fifty ended in another state."}, "notes": ["A learned potential took the relaxation's first steps, and DFT finished it. No distortion of lower symmetry was looked for, except any that an order of spins or orbitals brings, so the crystal may be unstable against one.", "The values with spin–orbit coupling rest on a further run, with no atom moved. All the others leave it out. In our tests on ThN and ThTe, the coupling raised the formation energy by 0.01 eV per atom in our DFT code, but by 0.06 and 0.03 in VASP.", "The hull is built from a list of measured and predicted phases of these elements, in the same method. Most of those were relaxed by a learned potential and then loosely by DFT, which in a few left the potential's cell as it was.", "In our tests the cohesive energies of 22 transition metals missed by 0.4 eV per atom on average, and a compound carries its elements' errors in proportion.", "In our tests the cohesive energies of Th to Cm missed by up to 1 eV per atom.", "A label such as Ge1 counts that element's sites, in the structure's order.", "The formation energy is relative to fcc Th, ω-Zr (lower in r²SCAN than its usual form), diamond Ge and O₂ molecules.", "Our list of phases has no other structure of this formula, so none was compared.", "Thorium has no stable isotope, so this crystal is radioactive.", "The gap in r²SCAN is typically 20 to 30% too narrow, by our tests.", "With spin–orbit coupling a gap in r²SCAN is usually too narrow, so it needn't be nearer the real one than the gap without."], "structure": {"cell": {"a": 7.009, "c": 6.386}, "sites": [["Th", "2a", 0, 0, 0], ["Zr", "2c", 0, 0.5, 0.25], ["Ge", "2b", 0, 0, 0.5], ["Ge", "2d", 0, 0.5, 0.75], ["O", "8i", 0.1937, 0, 0.6759], ["O", "8i", 0.3246, 0, 0.0561]], "relaxed_in": "r²SCAN", "before_relaxation": {"source": "a calculated one from the Alexandria database", "space_group": "I-4m2", "cell": {"a": 7.073, "c": 6.446}, "sites": [["Th", "2a", 0, 0, 0], ["Zr", "2c", 0, 0.5, 0.25], ["Ge", "2b", 0, 0, 0.5], ["Ge", "2d", 0, 0.5, 0.75], ["O", "8i", 0.1924, 0, 0.6784], ["O", "8i", 0.3242, 0, 0.0554]]}}, "values": {"formation_energy_eV_per_atom": -2.85, "energy_above_hull_meV_per_atom": 58, "cohesive_energy_eV_per_atom": 6.36, "band_gap_eV": 4.49, "gap_is_direct": false, "least_direct_gap_eV": 4.68, "density_g_per_cm3": 6.31, "volume_Å3_per_atom": 13.07, "magnetic_order": "none", "formation_energy_with_spin_orbit_eV_per_atom": -2.851, "band_gap_with_spin_orbit_eV": 4.23, "least_direct_gap_with_spin_orbit_eV": 4.46, "dimensions_of_bonding": 3, "is_polar": false, "nearest_neighbours_Å": {"Ge–O": 1.74, "Zr–O": 2.2, "Th–O": 2.3}, "neighbours": {"Th": "8 O (4 at 2.30 and 4 at 2.47 Å)", "Zr": "8 O (4 at 2.20 and 4 at 2.31 Å) [distorted ZrO₈ triangular dodecahedron]", "Ge1": "4 O at 1.76 Å [GeO₄ tetrahedron, angles 101 to 114°]", "Ge2": "4 O at 1.74 Å [GeO₄, with angles of 90 and 120°]", "O1": "1 Ge at 1.76 Å, 1 Zr at 2.20 Å (Ge–O–Zr 153°) and 1 Th at 2.47 Å", "O2": "1 Ge at 1.74 Å, 1 Th at 2.30 Å and 1 Zr at 2.31 Å"}, "shortest_distances_of_other_pairs_Å": {"Th–Ge": 3.19, "Zr–Ge": 3.19, "Th–Zr": 3.85, "Ge–Ge": 3.85}, "lowest_mixture_of_other_formulas": [{"formula": "ThGeO4", "space_group": "I4_1/amd", "share_of_atoms": 0.5, "formation_energy_eV_per_atom": -3.015, "structure_is_from": "the Materials Project"}, {"formula": "ZrGeO4", "space_group": "I4_1/a", "share_of_atoms": 0.5, "formation_energy_eV_per_atom": -2.801, "structure_is_from": "the Materials Project"}], "energy_above_that_mixture_meV_per_atom": 58}, "notes_on_the_results": {"notes": ["Through its 8 O, Th shares edges with 4 Zr and 2 Ge, and corners with 4 Ge. Through its 8 O, Zr shares edges with 4 Th and 2 Ge, and corners with 4 Ge. Through its 4 O, Ge1 shares edges with 2 Th, and corners with 4 Zr. Through its 4 O, Ge2 shares edges with 2 Zr, and corners with 4 Th.", "No moments survive from a start with parallel spins.", "The band gap is indirect, from the zone-boundary point k = (1, 0, 0) to Γ. The least direct gap lies at Γ. Here k is in the reciprocal axes of the conventional cell."]}, "run_times": {"relaxation_and_ground_state": ["The learned potential PET-MAD, first guess at the structure, which DFT may not use (12 atoms): 10 s on 4 vCPUs (Intel Xeon).", "Our DFT code, r²SCAN single point, 3 runs (12 atoms): from 8 s (45 k-points) to 25 s (256 k-points) on 4 vCPUs, summing to 42 s.", "Our DFT code, r²SCAN relaxation (12 atoms, 4×4×4 k-mesh, 5 steps): 13 s on 4 vCPUs (Intel Xeon).", "Our DFT code, r²SCAN single point with band energies, 4 runs (12 atoms, 4×4×4 k-mesh): from 7 s (bands at 4 k-points) to 17 s (bands at 21 k-points) on 4 vCPUs, summing to 51 s.", "Our DFT code, r²SCAN+SOC single point with band energies (12 atoms, 45 k-points, bands at 9 k-points): 22 s on 4 vCPUs (Intel Xeon).", "Our DFT code, r²SCAN+SOC single point with band energies (12 atoms, 45 k-points, with a search for the band edges over many further k-points): 19 s on 16 vCPUs (Intel Xeon).", "Together these used 14 vCPU-minutes."]}}